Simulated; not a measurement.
{"material": "amorphous SiO₂/largely crystalline HfO₂ with an oxide layer of 75% Ag and 25% Mg", "family": "dipole layers between amorphous silica and largely crystalline hafnia", "design": {"dopant": "Mg", "codopant": "Ag", "share": 75}, "added_cations_1e14_per_cm2": {"Ag": 5.44, "Mg": 1.81}, "method": "Learned potentials made this structure. NEP89 quenched the two films, and PET-MAD relaxed them, and then, with every mass set to 25 u, melted the middle of the stack at 5000 K, held it at 3200 K for 4.5 ps, cooled it to 1400 K in 9 ps and then to 100 K, and relaxed it. r²SCAN at 500 eV (PAW, Γ point, dipole correction) then relaxed it for up to 12 steps, towards 0.12 eV/Å. Atoms tagged 0 stayed where the potentials put them, and those tagged 2 moved as one body. The undoped stacks' and crystalline oxides' values were calculated beforehand in the DFT code, with the same PAW files. A threshold shift is the vacuum step of a blank, which is the same stack with a layer of HfO₂, less this stack's.", "check_against_measurements": "This method missed its check: for six elements, differences between mean shifts were 0.32 V off, where 0.25 was allowed and predicting no change gives 0.44. That supports a large change's direction, and not its size. The other quantities are unchecked. No measured shift was compared for Ag.", "limits": "There is no silicon channel, gate metal or fixed charge, and the layer was put at the interface by hand. The potentials have no explicit long-range electrostatics. PET-MAD's energies favour large dipoles more than r²SCAN's do, so it probably exaggerates differences between layers. The slab's free faces can set its gap. The melt's height is fixed by an assumed volume for each oxide, which the added thickness mostly repeats.", "note": "This is one small glass. Its step scatters from glass to glass by 0.6 to 1.2 V, depending on the layer, so only the mean of many is a prediction. A state's shares are as the DFT code divides it among the atoms, and another division would give other shares.", "zero_of_the_shifts": "The blank only adds HfO₂ to HfO₂, which should shift nothing, yet its vacuum step lies 0.26 ± 0.05 V from that of the stack with no layer, for an unknown cause. So the zero of these shifts is unsure by about that much, and those from the blank were mostly more negative than the measured ones.", "threshold_shift_of_all_cells_V": {"mean": -0.831, "standard_error": 0.078, "cells": 123, "mean_from_the_stack_with_no_layer": -0.569}, "r2SCAN": {"vacuum_step_hafnia_less_silica_eV": -0.971, "slab_gap_eV": 1.659, "highest_filled_state_shares": {"Si": 0.0, "O": 0.47, "Hf": 0.03, "Ag": 0.5, "Mg": 0.0}, "lowest_empty_state_shares": {"Si": 0.01, "O": 0.37, "Hf": 0.04, "Ag": 0.57, "Mg": 0.0}, "threshold_shift_V": -0.962, "largest_force_left_eV_per_angstrom": 0.182, "dopants": {"Ag": {"effective_coordination_number": 3.02, "oxygen_bond_angstrom": 2.318, "share_of_its_oxygens_on_Si": 0.43, "share_of_its_oxygens_on_Hf": 0.64}, "Mg": {"effective_coordination_number": 4.13, "oxygen_bond_angstrom": 2.019, "share_of_its_oxygens_on_Si": 0.38, "share_of_its_oxygens_on_Hf": 0.88}}, "Si_O_Si_bridges": 45, "oxygens_on_one_Si": 6, "O_O_bonds": 0}, "structure_from_the_learned_potentials": {"cell_angstrom": [10.5, 10.5, 28.0], "elements": "Si O O O O Si Si O O O Si O Si O O Si Si O Si Si O O O O O O O Si O O Si O O O O O O O Si O Si Si O O Si O Si O O O O Si O O O O Si O O O Si O O Si O O Si O O Si Si Si O Hf Hf O O O O O O O O Hf O Hf O O O O O Hf O Hf O Hf O O O O O Hf Hf O O Hf Hf O O O O O Hf Hf O O O O Hf Hf O O O O Hf Hf O O O O Hf Hf O O Hf Hf O Hf Hf O O O Hf O O Ag Ag Mg O O Ag O Mg Ag Ag O Ag", "tags": "0000010110110111001010101011001011000011011001010110110111100001101001002212221211111122212121211221211122121112221111221221121112222221122122111111111111111", "positions_angstrom": [[2.89, 8.423, 5.595], [7.888, 6.806, 5.943], [8.286, 2.009, 6.922], [9.665, 8.575, 5.447], [4.387, 8.602, 5.02], [10.104, 1.576, 14.546], [6.776, 9.222, 8.476], [4.333, 3.301, 9.705], [3.524, 5.247, 12.997], [8.072, 8.752, 7.613], [9.826, 10.272, 12.06], [1.063, 4.376, 12.683], [1.938, 3.24, 6.662], [7.109, 10.292, 9.54], [9.087, 4.941, 12.251], [7.946, 6.478, 9.264], [1.843, 8.073, 8.136], [3.144, 2.26, 6.182], [8.143, 6.077, 11.602], [1.388, 6.0, 6.137], [6.419, 1.923, 10.42], [4.971, 0.527, 5.43], [0.254, 8.904, 11.89], [1.742, 9.541, 5.238], [7.232, 5.388, 10.342], [8.966, 5.626, 8.131], [8.955, 7.004, 10.478], [10.124, 3.723, 12.183], [0.643, 9.047, 7.595], [0.4, 2.81, 6.358], [0.347, 1.797, 9.923], [2.182, 4.626, 5.899], [3.086, 9.05, 11.881], [9.81, 2.703, 13.372], [7.006, 9.18, 5.185], [5.868, 2.868, 5.874], [1.496, 6.551, 7.668], [10.315, 5.756, 5.839], [1.717, 8.345, 11.343], [6.717, 7.611, 9.099], [8.16, 8.385, 6.018], [6.819, 0.411, 10.999], [8.744, 1.504, 15.471], [10.125, 0.452, 5.967], [8.85, 5.644, 6.508], [1.96, 2.017, 10.163], [0.329, 9.528, 6.057], [1.91, 8.283, 9.724], [4.987, 1.571, 7.934], [10.17, 3.117, 10.661], [1.69, 6.808, 11.875], [9.874, 1.693, 6.939], [10.468, 0.583, 10.855], [5.52, 10.241, 11.668], [2.157, 7.042, 5.16], [4.991, 8.803, 13.881], [4.329, 9.772, 12.706], [2.438, 4.695, 10.534], [8.176, 0.033, 11.861], [5.635, 9.435, 7.35], [4.702, 1.822, 6.341], [6.578, 3.609, 8.236], [3.113, 8.473, 7.212], [2.243, 5.3, 12.014], [10.163, 0.235, 13.575], [1.97, 3.516, 8.247], [2.719, 3.367, 9.664], [10.328, 1.296, 8.424], [8.047, 4.34, 6.044], [5.643, 2.558, 9.101], [7.188, 3.207, 6.766], [5.518, 9.542, 5.736], [3.45, 2.1, 21.153], [10.45, 0.63, 22.546], [3.737, 10.195, 15.42], [6.946, 2.099, 21.157], [5.195, 4.587, 22.922], [5.201, 7.028, 22.973], [5.162, 8.638, 19.332], [5.202, 9.836, 22.919], [8.19, 8.716, 15.079], [6.897, 8.804, 17.356], [8.667, 9.117, 19.41], [3.385, 9.931, 18.779], [10.125, 1.118, 17.964], [10.418, 4.928, 18.791], [10.447, 4.627, 20.966], [10.444, 7.351, 21.16], [10.455, 9.878, 20.961], [7.381, 0.977, 17.799], [1.702, 9.834, 22.917], [5.262, 7.349, 17.446], [3.447, 4.628, 20.967], [3.431, 4.821, 18.694], [10.448, 2.102, 21.159], [6.94, 4.689, 18.868], [1.755, 8.682, 19.296], [3.448, 7.348, 21.163], [8.696, 4.587, 22.921], [8.558, 5.965, 18.459], [6.952, 7.347, 21.154], [1.523, 2.099, 17.568], [8.566, 7.477, 16.715], [1.624, 5.864, 18.662], [1.702, 1.775, 22.969], [3.451, 0.629, 22.544], [5.2, 2.044, 17.454], [8.694, 7.031, 22.98], [3.739, 0.495, 13.552], [5.558, 0.767, 15.903], [8.668, 3.427, 19.284], [3.454, 9.873, 20.962], [6.948, 5.881, 22.55], [8.696, 3.217, 21.448], [5.188, 3.424, 19.271], [3.998, 8.891, 17.064], [5.375, 5.955, 18.918], [9.872, 6.199, 16.097], [6.947, 0.632, 22.548], [8.698, 8.467, 21.445], [5.043, 0.691, 18.907], [1.696, 4.583, 22.921], [8.702, 9.84, 22.913], [6.566, 6.7, 16.061], [8.723, 2.429, 17.368], [1.697, 8.464, 21.445], [10.092, 8.722, 17.267], [1.768, 0.661, 18.982], [3.466, 3.323, 17.234], [5.196, 1.78, 22.976], [5.197, 3.219, 21.448], [5.201, 8.465, 21.446], [1.692, 7.026, 22.975], [6.949, 9.877, 20.964], [10.443, 5.879, 22.551], [6.806, 9.944, 18.945], [1.697, 3.407, 19.24], [1.699, 3.217, 21.446], [3.445, 5.879, 22.553], [2.22, 8.965, 15.05], [8.696, 1.78, 22.975], [6.949, 4.625, 20.966], [0.054, 9.816, 18.839], [6.852, 3.462, 17.229], [3.746, 6.04, 17.029], [5.304, 5.461, 11.68], [1.658, 7.353, 16.836], [7.403, 10.422, 15.89], [7.206, 6.755, 12.67], [3.166, 0.851, 16.978], [0.061, 8.61, 14.772], [10.443, 3.625, 17.273], [6.686, 7.697, 14.263], [2.998, 7.127, 14.282], [3.38, 4.562, 15.262], [0.887, 1.798, 15.484], [0.538, 5.377, 14.653]]}, "structure_after_r2SCAN": {"cell_angstrom": [10.5, 10.5, 28.0], "elements": "Si O O O O Si Si O O O Si O Si O O Si Si O Si Si O O O O O O O Si O O Si O O O O O O O Si O Si Si O O Si O Si O O O O Si O O O O Si O O O Si O O Si O O Si O O Si Si Si O Hf Hf O O O O O O O O Hf O Hf O O O O O Hf O Hf O Hf O O O O O Hf Hf O O Hf Hf O O O O O Hf Hf O O O O Hf Hf O O O O Hf Hf O O O O Hf Hf O O Hf Hf O Hf Hf O O O Hf O O Ag Ag Mg O O Ag O Mg Ag Ag O Ag", "tags": "0000010110110111001010101011001011000011011001010110110111100001101001002212221211111122212121211221211122121112221111221221121112222221122122111111111111111", "positions_angstrom": [[2.89, 8.423, 5.595], [7.888, 6.806, 5.943], [8.286, 2.009, 6.922], [9.665, 8.575, 5.447], [4.387, 8.602, 5.02], [9.892, 1.479, 14.372], [6.776, 9.222, 8.476], [4.286, 3.332, 9.692], [3.312, 5.054, 12.988], [8.072, 8.752, 7.613], [9.71, 10.226, 11.998], [0.758, 4.498, 12.575], [1.938, 3.24, 6.662], [7.08, 10.37, 9.459], [8.69, 4.734, 12.233], [7.904, 6.445, 9.253], [1.843, 8.073, 8.136], [3.144, 2.26, 6.182], [7.888, 5.948, 11.556], [1.388, 6.0, 6.137], [6.357, 1.961, 10.42], [4.971, 0.527, 5.43], [0.111, 8.855, 11.76], [1.742, 9.541, 5.238], [7.08, 5.336, 10.199], [8.966, 5.626, 8.131], [8.844, 6.881, 10.55], [9.914, 3.711, 12.085], [0.643, 9.047, 7.595], [0.4, 2.81, 6.358], [0.286, 1.816, 9.931], [2.182, 4.626, 5.899], [2.924, 9.214, 11.697], [9.709, 2.554, 13.162], [7.006, 9.18, 5.185], [5.868, 2.868, 5.874], [1.496, 6.551, 7.668], [10.315, 5.756, 5.839], [1.618, 8.356, 11.307], [6.722, 7.638, 9.108], [8.16, 8.385, 6.018], [6.74, 0.432, 10.93], [8.487, 1.521, 15.227], [10.125, 0.452, 5.967], [8.85, 5.644, 6.508], [1.892, 2.059, 10.202], [0.329, 9.528, 6.057], [1.843, 8.196, 9.709], [4.987, 1.571, 7.934], [10.045, 3.149, 10.547], [1.724, 6.872, 11.947], [9.874, 1.693, 6.939], [10.405, 0.618, 10.882], [5.426, 10.226, 11.527], [2.157, 7.042, 5.16], [4.672, 8.92, 13.738], [4.151, 9.903, 12.519], [2.346, 4.738, 10.519], [8.076, 0.018, 11.783], [5.635, 9.435, 7.35], [4.702, 1.822, 6.341], [6.578, 3.609, 8.236], [3.113, 8.473, 7.212], [2.052, 5.296, 12.012], [9.985, 0.075, 13.545], [1.97, 3.516, 8.247], [2.665, 3.395, 9.688], [10.328, 1.296, 8.424], [8.047, 4.34, 6.044], [5.605, 2.591, 9.094], [7.188, 3.207, 6.766], [5.518, 9.542, 5.736], [3.113, 2.132, 20.852], [10.112, 0.662, 22.245], [3.388, 10.335, 15.123], [6.608, 2.132, 20.856], [4.857, 4.619, 22.622], [4.863, 7.06, 22.672], [4.824, 8.678, 19.025], [4.864, 9.869, 22.618], [7.7, 8.876, 14.742], [6.564, 8.869, 17.062], [8.335, 9.149, 19.116], [3.07, 9.994, 18.489], [9.787, 1.189, 17.723], [10.093, 4.927, 18.567], [10.109, 4.66, 20.664], [10.107, 7.383, 20.859], [10.117, 9.911, 20.66], [7.052, 1.06, 17.543], [1.365, 9.866, 22.616], [4.926, 7.451, 17.164], [3.11, 4.66, 20.666], [3.137, 4.904, 18.418], [10.11, 2.134, 20.858], [6.649, 4.758, 18.543], [1.415, 8.719, 18.983], [3.11, 7.381, 20.862], [8.358, 4.619, 22.62], [8.316, 5.945, 17.981], [6.615, 7.379, 20.853], [1.21, 2.12, 17.327], [8.199, 7.578, 16.195], [1.298, 5.874, 18.522], [1.364, 1.808, 22.668], [3.113, 0.662, 22.243], [4.894, 2.094, 17.207], [8.356, 7.064, 22.679], [3.614, 0.696, 13.291], [5.249, 0.892, 15.635], [8.364, 3.482, 18.986], [3.116, 9.906, 20.661], [6.611, 5.913, 22.249], [8.359, 3.249, 21.147], [4.869, 3.486, 18.97], [3.654, 8.99, 16.745], [5.077, 6.003, 18.592], [9.238, 6.492, 14.972], [6.609, 0.664, 22.247], [8.36, 8.499, 21.144], [4.736, 0.728, 18.649], [1.358, 4.616, 22.62], [8.364, 9.872, 22.612], [6.177, 6.759, 15.767], [8.396, 2.482, 17.066], [1.36, 8.497, 21.144], [9.732, 8.747, 16.938], [1.423, 0.673, 18.706], [3.15, 3.44, 16.939], [4.858, 1.812, 22.674], [4.859, 3.251, 21.147], [4.863, 8.497, 21.145], [1.354, 7.058, 22.674], [6.611, 9.909, 20.664], [10.106, 5.912, 22.25], [6.486, 9.991, 18.647], [1.351, 3.428, 18.95], [1.361, 3.25, 21.144], [3.107, 5.911, 22.252], [1.93, 9.193, 14.581], [8.358, 1.812, 22.674], [6.612, 4.657, 20.665], [-0.304, 9.844, 18.529], [6.545, 3.527, 16.935], [3.34, 6.199, 16.81], [5.097, 5.282, 11.664], [1.176, 7.391, 16.873], [7.035, 10.514, 15.565], [6.846, 6.652, 12.51], [2.906, 0.965, 16.78], [0.167, 8.04, 14.431], [10.126, 3.733, 16.922], [6.292, 7.764, 13.972], [2.766, 7.056, 14.608], [3.177, 4.174, 14.926], [0.664, 1.765, 15.308], [0.471, 5.125, 15.112]]}, "run_times": ["melt and quench of 2 cells with the learned potential PET-MAD, 64 runs (157 atoms): 2,581 to 6,597 s each on 4 vCPUs (AMD EPYC, Intel Xeon).", "r²SCAN relaxation, 125 runs (157 atoms): 120 to 1,118 s each on 16 vCPUs (AMD EPYC, Intel Xeon).", "HSE06 single point, 4 runs (157 atoms): 373 to 488 s each on 16 vCPUs (AMD EPYC)."]}